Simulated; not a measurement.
{"formula": "Mg5Se4S", "space_group": "Immm", "property": "elastic stiffness", "method": {"name": "r²SCAN, from the stresses under strains of about 1% with the atoms relaxed, at 0 K", "program": "dft", "known_error": "In our tests of r²SCAN on semiconductors and insulators without moments, the bulk modulus was typically 6% from the measured one (167 crystals), and the shear modulus 4%, mostly too high (57)."}, "notes": ["The constants are the independent ones, in Voigt's notation, with x along a and y in the plane of a and b.", "The first three moduli are a polycrystal's, as Hill's means of Reuss's and Voigt's bounds, and they give the sound speeds and the Debye temperature. The hydrostatic bulk modulus is a single crystal's, in the limit of zero pressure. The minimum conductivity is Cahill's estimate of what vibrations alone would carry in the same solid fully disordered, at high temperature, and isn't the crystal's.", "An elastically stable crystal can still have unstable vibrations.", "The remaining notes are on the crystal's structure and ground state.", "The gap in r²SCAN is typically 20 to 30% too narrow, by our tests."], "values": {"bulk_modulus_GPa": 68.6, "shear_modulus_GPa": 48.3, "young_modulus_GPa": 117, "poisson_ratio": 0.21, "elastically_stable": true, "elastic_constants_GPa": {"C11": 135, "C12": 38.3, "C13": 32.9, "C22": 129, "C23": 38.5, "C33": 134, "C44": 50.3, "C55": 45.0, "C66": 50.5}, "density_g_per_cm3": 3.92, "hydrostatic_bulk_modulus_GPa": 68.6, "bulk_modulus_bounds_GPa": [68.6, 68.6], "shear_modulus_bounds_GPa": [48.2, 48.4], "universal_anisotropy_index": 0.01, "bulk_over_shear_modulus": 1.42, "young_moduli_along_x_y_z_GPa": [120, 111, 119], "linear_compressibilities_along_x_y_z_per_TPa": [4.85, 4.86, 4.88], "longitudinal_sound_speed_km_per_s": 5.83, "transverse_sound_speed_km_per_s": 3.51, "mean_sound_speed_km_per_s": 3.88, "debye_temperature_K": 427, "minimum_lattice_thermal_conductivity_W_per_m_K": 0.97}, "structure": {"cell": {"a": 3.83, "b": 5.422, "c": 19.167}, "sites": [["Mg", "2a", 0, 0, 0], ["Mg", "4i", 0, 0, 0.2016], ["Mg", "4i", 0, 0, 0.4055], ["Se", "4j", 0.5, 0, 0.0991], ["Se", "4j", 0.5, 0, 0.302], ["S", "2d", 0.5, 0, 0.5]], "relaxed_in": "r²SCAN", "starting_structure": "a calculated one from the Alexandria database"}, "ground_state": {"method": "r²SCAN", "program": "dft", "energy_above_hull_meV_per_atom": 17, "magnetic_order": "none"}, "run_times": {"this_property": ["r²SCAN relaxation in a fixed cell for the elastic constants, 5 runs (10 atoms, 96 k-points, 3 steps): 12 to 20 s each on 4 vCPUs, summing to 78 s.", "r²SCAN relaxation in a fixed cell for the elastic constants (10 atoms, 96 k-points, 3 steps): 9 s on 16 vCPUs (Intel Xeon).", "Together these used 7.6 vCPU-minutes."]}}